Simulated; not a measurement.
{"formula": "TlScP2S6", "space_group": "Fdd2", "property": "spin–orbit splittings at the band edges", "method": {"name": "r²SCAN with spin–orbit coupling", "program": "dft", "known_error": "In our tests on 11 semiconductors with no atom heavier than tellurium, r²SCAN's split-off energies were typically 5% under the measured ones (in Carrier and Wei, arXiv:cond-mat/0403409), while its gaps are usually too narrow, and its spin splittings have had only one test against measurement (Sakano et al., arXiv:1205.3005)."}, "notes": ["The bands, and so the gap, were made self-consistent with spin–orbit coupling, with no atom moved.", "Coordinates of k are in the reciprocal axes of the conventional cell.", "The remaining notes are on the crystal's structure and ground state.", "The gap in r²SCAN+rVV10 is typically 20 to 30% too narrow, by our tests."], "values": {"r²SCAN_gap_without_the_coupling_eV": 2.6, "r²SCAN_gap_with_the_coupling_eV": 2.59, "valence_top_at": "near k = (0.51, 0.6, 0.01)", "conduction_bottom_at": "near k = (0.67, 0, 0)", "valence_spin_splitting_meV": 10, "conduction_spin_splitting_meV": 5}, "structure": {"cell": {"a": 9.099, "b": 10.906, "c": 22.124}, "sites": [["Tl", "8a", 0, 0, 0], ["Sc", "8a", 0, 0, 0.3419], ["P", "16b", 0.1003, 0.4379, 0.6792], ["S", "16b", 0.0147, 0.2365, 0.3605], ["S", "16b", 0.032, 0.2634, 0.6659], ["S", "16b", 0.0523, 0.2145, 0.511]], "relaxed_in": "r²SCAN+rVV10", "starting_structure": "a guess, made by putting other elements into another crystal's structure, and relaxing or resizing it with learned potentials"}, "ground_state": {"method": "r²SCAN+rVV10", "program": "dft", "energy_above_hull_meV_per_atom": 2, "magnetic_order": "none"}, "notes_on_the_results": {"notes": ["Without the coupling, neither edge is a threefold level that lies clear of the other bands, so no split-off energy is given.", "Spins at the valence edge: the band's two branches lie 9.8 meV apart. The edge lies 0.149 Å⁻¹ from the zone-boundary point k = (0.5, 0.5, 0.5), where time reversal makes them meet, and 23 meV higher than the band there. That is more than the splitting, so the edge has been moved by something else, and no linear coefficient describes it. Close to that point the band's branches part by 2αk, with α of 0.05 eV Å roughly along [0 1 −1] and next to nothing across it, which doesn't count as the edge's.", "Spins at the conduction edge: the band's two branches lie 5.2 meV apart. The edge is a valley away from the k-points at which time reversal makes them meet, so it has no linear coefficient. Of such points the band comes nearest to the edge at the zone-boundary point k = (0, 1, 0), 38 meV higher, near which its branches part by 2αk, with α of 0.26 eV Å along [0 1 0] and next to nothing across it."]}, "run_times": {"this_property": ["r²SCAN single point, 2 runs (20 atoms): 21 s (25 k-points) and 30 s (64 k-points) on 4 vCPUs (Intel Xeon).", "r²SCAN single point with band energies, 4 runs (20 atoms, 25 k-points): from 13 s (bands at 28 k-points) to 18 s (bands at 29 k-points) on 16 vCPUs (Intel Xeon), summing to 62 s.", "r²SCAN+SOC single point with band energies (20 atoms, 25 k-points, with a search for the band edges over many further k-points): 1.8 min on 16 vCPUs (Intel Xeon).", "Together these used 49 vCPU-minutes."]}}